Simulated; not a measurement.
{"formula": "La5Ir2O12", "space_group": "C2/m", "property": "surface energy and band edges", "of": {"face": "(1 1 -2)", "termination": "O, with IrO4 at 0.25 Å beneath it as cut"}, "method": {"name": "r²SCAN on a slab", "program": "dft", "known_error": "Magnets with a gap are untested, and on ten faces of other crystals ionisation energies were on average 0.8 eV too low in r²SCAN and 0.4 eV off in HSE06, and up to 1.7 and 1.1 too low."}, "notes": ["Those differ slightly, which adds to the error of any difference between the runs, and can by itself fail a check.", "The slab was started in the crystal's magnetic order, and no other was tried at the face.", "The band edges given are the crystal's own.", "The surface stress is rough: in our test on one face of a metal, it went from 0.8 to 1.9 N/m with the mesh and the thickness.", "The moments are sizes, for each element's outermost atoms, however deep those lie. Each is within a sphere whose radius is about 0.4 of its atom's shortest bond, so a change in that bond at the face changes the value by that alone.", "The cut breaks 11.1 La–O (2.45 to 2.57 Å) and 2.2 Ir–O (2.03 Å) bonds per nm², for the two new faces together.", "The slab's atoms weren't shaken in DFT, so any distortion that orders the orbitals at the face may have been missed. In our tests with a U on six faces whose ions have a choice of orbitals, shaking lowered two surface energies, by 12 and 23%.", "The slab is bare and stoichiometric. A learned potential (PET-OMat) chose its cut and starting positions, from which r²SCAN relaxed it, with its middle held. A reconstruction may have been missed.", "The values leave out spin–orbit coupling.", "The remaining notes are on the crystal's structure and ground state.", "The magnetic orders were compared without spin–orbit coupling, which is strong on Ir, and can change which is lowest.", "r²SCAN can choose the wrong magnetic order, or give one to a crystal that really has none."], "caution": "Some of these results are doubtful; see the notes after them.", "values": {"surface_energy_J_per_m2": 0.84, "ionisation_energy_eV": 4.24, "electron_affinity_eV": 3.93, "work_function_eV": 4.07, "gap_at_face_eV": 0.0, "tensile_surface_stress_averaged_over_directions_N_per_m": 1.0, "outer_atoms_move_out_from_slab_middle_A": {"O": -0.09}, "moment_within_spheres_of_topmost_atoms_μB": {"Ir": 0.7}, "their_moment_within_spheres_in_the_crystal_μB": {"Ir": 0.6}}, "structure": {"cell": {"a": 12.89, "b": 6.2, "c": 7.67, "beta": 107.08}, "sites": [["La", "2a", 0, 0, 0], ["La", "4i", 0.3055, 0, 0.6646], ["La", "4i", 0.3069, 0, 0.1424], ["Ir", "4h", 0, 0.2464, 0.5], ["O", "4i", -0.0002, 0, 0.3353], ["O", "4i", 0.4989, 0, 0.6676], ["O", "8j", 0.1537, 0.2476, 0.0776], ["O", "8j", 0.159, 0.2627, 0.5792]], "relaxed_in": "r²SCAN", "starting_structure": "a calculated one from the Alexandria database", "slab": {"atoms": 228, "thickness_A": 19.6, "surface_cell": {"a": 12.56, "b": 14.3, "gamma": 91.2}}}, "ground_state": {"method": "r²SCAN", "program": "dft", "energy_above_hull_meV_per_atom": 0, "magnetic_order": "antiferromagnetic"}, "notes_on_the_results": {"notes": ["The slab has no gap. That may be because its faces have states of their own, but also because its d or f electrons have filled other orbitals than in the crystal, so all its values are doubtful.", "HSE06 wasn't run on this slab, and so gives no band edges, but it gives the crystal a gap of 0.80 eV.", "The remaining notes are on the crystal's structure and ground state.", "The ground state's band edges weren't searched for again with spin–orbit coupling, so its gap with that may be too wide.", "Without a U, the gap in r²SCAN of a compound with moments on an open d shell can be several times too narrow."]}, "run_times": {"this_property": ["The learned potential PET-OMat, first guess at the structure, which DFT may not use (38 atoms): 9 s on 4 vCPUs (AMD EPYC).", "The learned potential PET-OMat, screening and relaxations of candidate slabs, 4 runs: from 2.1 min (at most 96 atoms, 1 face) to 9.8 min (at most 200 atoms, 7 faces) on 16 vCPUs (AMD EPYC), summing to 20 min.", "r²SCAN relaxation in a fixed cell, 7 runs (spin-polarised, cell with vacuum): from 2.1 min (76 atoms, 9 k-points, 6 steps) to 17 min (114 atoms, 8 k-points, 10 steps) on 16 vCPUs (AMD EPYC), summing to 54 min.", "r²SCAN relaxation in a fixed cell (228 atoms, 9 k-points, spin-polarised, cell with vacuum, 6 steps): 9.7 min on 32 vCPUs (AMD EPYC).", "r²SCAN single point, 11 runs (spin-polarised): from 28 s (38 atoms, 54 k-points) to 13 min (152 atoms, 20 k-points, cell with vacuum) on 16 vCPUs (AMD EPYC), summing to 36 min.", "r²SCAN single point (228 atoms, 20 k-points, spin-polarised, cell with vacuum): 16 min on 32 vCPUs (Intel Xeon).", "HSE06 single point with band energies (38 atoms, 12 k-points, bands at 1 k-point, spin-polarised): 60 s on 32 vCPUs (AMD EPYC).", "PBEsol+U single point, 5 runs (38 atoms, 6 k-points, spin-polarised): 11 to 91 s each on 4 vCPUs (AMD EPYC), summing to 4.0 min.", "PBEsol+U search for the lowest filling of the orbitals (38 atoms, 6 k-points, spin-polarised, light settings): 6.1 min on 4 vCPUs (AMD EPYC).", "HSE06 single point with band energies (38 atoms, 12 k-points, bands at 1 k-point, spin-polarised): 8.0 min on 32 vCPUs (Intel Xeon).", "r²SCAN single point with band energies, 3 runs (spin-polarised): from 10 s (38 atoms, 12 k-points, bands at 1 k-point) to 4.2 min (114 atoms, 9 k-points, bands at 14 k-points, cell with vacuum) on 16 vCPUs (AMD EPYC), summing to 4.7 min.", "HSE06 single point, 2 runs (76 atoms, spin-polarised, cell with vacuum): 11 min (4 k-points) and 13 min (6 k-points) on 16 vCPUs (AMD EPYC).", "Together these used 56 vCPU-hours.", "These runs were for 3 cuts of its faces together."]}}